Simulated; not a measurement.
{"material": "amorphous SiO₂/largely crystalline HfO₂ with an oxide layer of 75% Ag and 25% B", "family": "dipole layers between amorphous silica and largely crystalline hafnia", "design": {"dopant": "B", "codopant": "Ag", "share": 75}, "added_cations_1e14_per_cm2": {"Ag": 5.44, "B": 1.81}, "method": "Learned potentials made this structure. NEP89 quenched the two films, and PET-MAD relaxed them, and then, with every mass set to 25 u, melted the middle of the stack at 5000 K, held it at 3200 K for 4.5 ps, cooled it to 1400 K in 9 ps and then to 100 K, and relaxed it. r²SCAN at 500 eV (PAW, Γ point, dipole correction) then relaxed it for up to 12 steps, towards 0.12 eV/Å. Atoms tagged 0 stayed where the potentials put them, and those tagged 2 moved as one body. The undoped stacks' and crystalline oxides' values were calculated beforehand in the DFT code, with the same PAW files. A threshold shift is the vacuum step of a blank, which is the same stack with a layer of HfO₂, less this stack's.", "check_against_measurements": "This method missed its check: for six elements, differences between mean shifts were 0.32 V off, where 0.25 was allowed and predicting no change gives 0.44. That supports a large change's direction, and not its size. The other quantities are unchecked. No measured shift was compared for Ag. No measured shift was compared for B.", "limits": "There is no silicon channel, gate metal or fixed charge, and the layer was put at the interface by hand. The potentials have no explicit long-range electrostatics. PET-MAD's energies favour large dipoles more than r²SCAN's do, so it probably exaggerates differences between layers. The slab's free faces can set its gap. The melt's height is fixed by an assumed volume for each oxide, which the added thickness mostly repeats.", "note": "This is one small glass. Its step scatters from glass to glass by 0.6 to 1.2 V, depending on the layer, so only the mean of many is a prediction. A state's shares are as the DFT code divides it among the atoms, and another division would give other shares.", "zero_of_the_shifts": "The blank only adds HfO₂ to HfO₂, which should shift nothing, yet its vacuum step lies 0.26 ± 0.05 V from that of the stack with no layer, for an unknown cause. So the zero of these shifts is unsure by about that much, and those from the blank were mostly more negative than the measured ones.", "threshold_shift_of_all_cells_V": {"mean": -0.777, "standard_error": 0.094, "cells": 124, "mean_from_the_stack_with_no_layer": -0.51}, "r2SCAN": {"vacuum_step_hafnia_less_silica_eV": 0.574, "slab_gap_eV": 2.19, "highest_filled_state_shares": {"Si": 0.01, "O": 0.45, "Hf": 0.02, "Ag": 0.52, "B": 0.01}, "lowest_empty_state_shares": {"Si": 0.04, "O": 0.39, "Hf": 0.03, "Ag": 0.54, "B": 0.0}, "threshold_shift_V": -0.97, "largest_force_left_eV_per_angstrom": 0.065, "dopants": {"Ag": {"effective_coordination_number": 3.05, "oxygen_bond_angstrom": 2.315, "share_of_its_oxygens_on_Si": 0.64, "share_of_its_oxygens_on_Hf": 0.57}, "B": {"effective_coordination_number": 3.43, "oxygen_bond_angstrom": 1.423, "share_of_its_oxygens_on_Si": 0.0, "share_of_its_oxygens_on_Hf": 1.0}}, "Si_O_Si_bridges": 40, "oxygens_on_one_Si": 16, "O_O_bonds": 0}, "structure_from_the_learned_potentials": {"cell_angstrom": [10.5, 10.5, 30.0], "elements": "Si O O Si Si Si Si O O Si Si O Si O O O O O O Si O O Si O O O O Si O Si O Si O O O O O O Si O O O Si O Si O Si Si O Si O Si Si O O Si O O O O O O O Si O Si O O O O O O O O O O Hf O O O O O O Hf Hf O Hf Hf Hf Hf O Hf O O Hf Hf Hf O O O O O O Hf Hf O O O O O O O Hf O O Hf O O O O O Hf O Hf O O O O O O O Hf O Hf O Hf Hf O O O Hf O Hf Hf O Ag Ag Ag O Ag O Ag B Ag O B O O", "tags": "11100111110010101000110110011010100010101011100001110010100110110111010111121121121111111211121121112122112111212211122121112212122112112111221111111111111111", "positions_angstrom": [[0.133, 0.936, 13.147], [5.254, 5.05, 10.763], [2.018, 8.191, 10.292], [3.596, 3.694, 6.869], [5.059, 10.08, 8.688], [9.345, 3.356, 12.058], [7.738, 3.447, 14.521], [0.312, 10.054, 12.381], [7.12, 10.088, 14.409], [0.9, 7.008, 10.548], [6.963, 6.134, 8.456], [6.933, 4.547, 8.746], [9.754, 9.382, 11.325], [4.485, 0.013, 5.478], [3.062, 3.803, 16.778], [4.47, 0.942, 7.992], [1.498, 1.804, 12.926], [0.477, 1.61, 8.136], [4.698, 9.013, 7.541], [1.615, 8.083, 7.327], [0.35, 3.816, 11.712], [10.476, 6.133, 9.51], [4.222, 6.594, 6.821], [8.786, 4.051, 13.399], [8.271, 3.622, 10.876], [10.227, 4.294, 7.478], [6.672, 10.283, 8.855], [3.495, 8.617, 10.893], [2.994, 2.037, 14.86], [5.058, 1.201, 6.475], [10.231, 5.859, 19.587], [3.952, 9.093, 6.077], [9.906, 10.255, 9.942], [4.401, 7.62, 5.541], [2.312, 8.982, 6.118], [0.42, 6.954, 7.255], [6.474, 2.778, 13.764], [8.428, 6.353, 7.753], [4.524, 3.781, 9.996], [5.656, 6.439, 7.564], [10.229, 7.814, 11.326], [4.059, 3.789, 8.416], [1.969, 3.007, 13.942], [3.221, 3.509, 10.947], [7.258, 3.265, 9.664], [4.502, 2.638, 6.024], [7.608, 0.792, 7.956], [0.862, 3.185, 7.953], [8.03, 2.126, 8.828], [5.768, 6.598, 10.982], [10.339, 0.713, 14.73], [1.713, 4.214, 10.89], [9.959, 5.845, 7.994], [2.048, 3.235, 6.852], [8.268, 9.362, 11.97], [10.395, 0.1, 8.389], [6.907, 6.921, 9.855], [1.39, 3.783, 9.379], [3.802, 5.15, 6.22], [4.212, 9.844, 10.048], [2.637, 4.325, 13.374], [8.996, 0.065, 7.527], [7.536, 4.642, 15.561], [2.916, 2.254, 16.502], [0.916, 9.347, 8.128], [0.638, 4.839, 18.735], [5.778, 2.695, 10.145], [4.431, 7.363, 10.568], [6.688, 1.162, 6.64], [1.812, 5.817, 11.191], [2.917, 7.122, 7.736], [6.359, 7.025, 12.409], [6.646, 8.152, 20.462], [1.287, 3.769, 19.823], [9.806, 9.217, 16.937], [6.793, 0.239, 24.522], [7.466, 8.272, 13.641], [8.421, 2.237, 15.434], [8.723, 6.015, 22.882], [1.716, 5.821, 18.035], [4.136, 4.879, 19.647], [9.987, 3.975, 22.14], [3.523, 8.919, 12.471], [10.248, 2.648, 16.368], [4.771, 8.35, 19.955], [7.832, 6.084, 18.773], [4.228, 0.755, 18.913], [6.248, 5.238, 19.752], [0.212, 2.374, 21.137], [5.321, 5.815, 23.391], [9.165, 9.892, 19.598], [5.726, 2.161, 21.434], [5.273, 9.549, 18.179], [3.634, 9.406, 23.35], [8.69, 10.431, 15.695], [10.382, 5.91, 21.623], [7.66, 7.593, 22.176], [3.838, 2.158, 20.359], [9.504, 1.086, 17.493], [4.209, 1.482, 17.046], [6.705, 4.816, 24.366], [7.236, 8.284, 17.681], [0.425, 7.516, 22.646], [5.553, 9.858, 23.331], [8.061, 0.986, 19.057], [9.248, 7.636, 20.823], [7.467, 2.682, 22.432], [6.433, 5.905, 21.659], [1.484, 1.7, 17.098], [0.841, 7.752, 15.798], [2.045, 2.478, 22.266], [0.644, 8.368, 18.874], [2.797, 0.55, 22.094], [6.119, 7.886, 23.502], [6.559, 7.331, 15.137], [0.622, 10.419, 18.394], [6.077, 1.159, 19.444], [6.439, 0.271, 21.714], [4.679, 4.102, 22.368], [0.73, 3.445, 14.866], [3.567, 6.546, 23.894], [3.048, 4.078, 21.221], [3.4, 6.804, 16.16], [7.292, 6.272, 16.65], [8.602, 9.272, 22.793], [9.946, 0.807, 22.237], [1.153, 0.654, 20.174], [8.958, 2.402, 24.471], [9.304, 6.908, 16.768], [1.894, 5.641, 21.859], [4.514, 1.292, 22.918], [9.085, 7.72, 18.756], [10.235, 4.079, 17.637], [8.235, 0.931, 23.352], [2.478, 9.856, 17.813], [10.211, 9.35, 21.591], [8.36, 4.058, 23.567], [6.64, 3.456, 20.07], [3.787, 10.023, 20.511], [9.198, 2.284, 19.865], [2.517, 7.674, 22.649], [1.512, 9.605, 22.398], [3.77, 5.44, 17.637], [2.128, 7.878, 17.424], [5.741, 5.394, 17.615], [4.141, 7.605, 14.224], [5.59, 1.103, 15.215], [4.78, 4.025, 13.323], [3.752, 7.352, 18.593], [1.671, 6.084, 14.472], [3.918, 7.339, 21.352], [6.934, 0.925, 12.234], [6.528, 9.436, 17.666], [3.375, 0.163, 13.618], [9.141, 8.466, 14.828], [9.959, 7.993, 16.021], [9.414, 1.753, 12.403], [7.194, 0.089, 17.228]]}, "structure_after_r2SCAN": {"cell_angstrom": [10.5, 10.5, 30.0], "elements": "Si O O Si Si Si Si O O Si Si O Si O O O O O O Si O O Si O O O O Si O Si O Si O O O O O O Si O O O Si O Si O Si Si O Si O Si Si O O Si O O O O O O O Si O Si O O O O O O O O O O Hf O O O O O O Hf Hf O Hf Hf Hf Hf O Hf O O Hf Hf Hf O O O O O O Hf Hf O O O O O O O Hf O O Hf O O O O O Hf O Hf O O O O O O O Hf O Hf O Hf Hf O O O Hf O Hf Hf O Ag Ag Ag O Ag O Ag B Ag O B O O", "tags": "11100111110010101000110110011010100010101011100001110010100110110111010111121121121111111211121121112122112111212211122121112212122112112111221111111111111111", "positions_angstrom": [[0.098, 0.924, 13.113], [5.23, 5.045, 10.749], [2.005, 8.187, 10.269], [3.596, 3.694, 6.869], [5.059, 10.08, 8.688], [9.329, 3.359, 12.039], [7.684, 3.44, 14.479], [0.282, 10.032, 12.365], [7.056, 10.086, 14.367], [0.897, 6.998, 10.542], [6.963, 6.134, 8.456], [6.933, 4.547, 8.746], [9.73, 9.359, 11.31], [4.485, 0.013, 5.478], [2.999, 3.789, 16.687], [4.47, 0.942, 7.992], [1.465, 1.78, 12.865], [0.477, 1.61, 8.136], [4.698, 9.013, 7.541], [1.615, 8.083, 7.327], [0.33, 3.827, 11.698], [10.469, 6.129, 9.506], [4.222, 6.594, 6.821], [8.747, 4.046, 13.371], [8.262, 3.642, 10.859], [10.227, 4.294, 7.478], [6.672, 10.283, 8.855], [3.485, 8.605, 10.866], [2.944, 2.021, 14.798], [5.058, 1.201, 6.475], [10.153, 5.821, 19.542], [3.952, 9.093, 6.077], [9.901, 10.245, 9.933], [4.401, 7.62, 5.541], [2.312, 8.982, 6.118], [0.42, 6.954, 7.255], [6.416, 2.79, 13.72], [8.428, 6.353, 7.753], [4.518, 3.766, 9.994], [5.656, 6.439, 7.564], [10.221, 7.798, 11.314], [4.059, 3.789, 8.416], [1.92, 2.988, 13.885], [3.216, 3.473, 10.934], [7.25, 3.265, 9.66], [4.502, 2.638, 6.024], [7.608, 0.792, 7.956], [0.862, 3.185, 7.953], [8.03, 2.126, 8.828], [5.74, 6.591, 10.962], [10.289, 0.702, 14.688], [1.717, 4.203, 10.9], [9.959, 5.845, 7.994], [2.048, 3.235, 6.852], [8.242, 9.346, 11.944], [10.395, 0.1, 8.389], [6.899, 6.914, 9.855], [1.39, 3.783, 9.379], [3.802, 5.15, 6.22], [4.199, 9.841, 10.035], [2.574, 4.309, 13.296], [8.996, 0.065, 7.527], [7.479, 4.633, 15.515], [2.85, 2.236, 16.439], [0.916, 9.347, 8.128], [0.574, 4.812, 18.695], [5.776, 2.69, 10.14], [4.417, 7.358, 10.51], [6.688, 1.162, 6.64], [1.822, 5.812, 11.166], [2.917, 7.122, 7.736], [6.304, 7.013, 12.395], [6.582, 8.117, 20.4], [1.226, 3.729, 19.762], [9.738, 9.202, 16.89], [6.728, 0.198, 24.466], [7.409, 8.261, 13.631], [8.363, 2.221, 15.374], [8.658, 5.974, 22.826], [1.666, 5.791, 18.013], [4.072, 4.835, 19.59], [9.922, 3.934, 22.085], [3.521, 8.899, 12.442], [10.187, 2.635, 16.318], [4.708, 8.323, 19.899], [7.748, 6.068, 18.724], [4.146, 0.732, 18.867], [6.172, 5.186, 19.703], [0.146, 2.334, 21.096], [5.256, 5.774, 23.336], [9.079, 9.876, 19.545], [5.661, 2.13, 21.389], [5.196, 9.53, 18.119], [3.568, 9.365, 23.294], [8.634, 10.419, 15.657], [10.317, 5.869, 21.578], [7.594, 7.552, 22.12], [3.768, 2.132, 20.307], [9.434, 1.071, 17.43], [4.135, 1.461, 16.995], [6.64, 4.775, 24.31], [7.157, 8.27, 17.626], [0.36, 7.475, 22.59], [5.488, 9.816, 23.276], [7.986, 0.979, 19.0], [9.184, 7.601, 20.778], [7.402, 2.64, 22.376], [6.373, 5.862, 21.592], [1.419, 1.682, 17.021], [0.775, 7.727, 15.775], [1.98, 2.437, 22.211], [0.567, 8.352, 18.835], [2.732, 0.509, 22.038], [6.054, 7.844, 23.446], [6.49, 7.33, 15.108], [0.548, 10.396, 18.349], [5.998, 1.122, 19.394], [6.373, 0.23, 21.659], [4.614, 4.061, 22.313], [0.677, 3.409, 14.806], [3.501, 6.505, 23.838], [2.978, 4.036, 21.175], [3.326, 6.766, 16.111], [7.221, 6.254, 16.619], [8.536, 9.231, 22.737], [9.88, 0.766, 22.181], [1.1, 0.624, 20.116], [8.893, 2.361, 24.415], [9.234, 6.892, 16.737], [1.829, 5.6, 21.803], [4.448, 1.251, 22.862], [8.989, 7.7, 18.727], [10.184, 4.067, 17.576], [8.17, 0.89, 23.296], [2.4, 9.83, 17.773], [10.148, 9.307, 21.55], [8.294, 4.017, 23.511], [6.604, 3.414, 20.002], [3.718, 9.987, 20.452], [9.152, 2.244, 19.802], [2.451, 7.633, 22.594], [1.447, 9.564, 22.342], [3.711, 5.4, 17.593], [2.06, 7.849, 17.406], [5.679, 5.343, 17.547], [4.026, 7.6, 14.218], [5.524, 1.083, 15.193], [4.724, 4.05, 13.331], [3.702, 7.318, 18.529], [1.569, 6.041, 14.479], [3.855, 7.302, 21.286], [6.962, 0.924, 12.269], [6.448, 9.422, 17.601], [3.328, 0.14, 13.585], [9.08, 8.438, 14.792], [9.893, 7.972, 15.996], [9.39, 1.751, 12.359], [7.113, 0.076, 17.161]]}, "run_times": ["melt and quench of 2 cells with the learned potential PET-MAD, 64 runs (158 atoms): 3,214 to 6,331 s each on 4 vCPUs (AMD EPYC, Intel Xeon).", "r²SCAN relaxation, 126 runs (158 atoms): 135 to 856 s each on 16 vCPUs (AMD EPYC, Intel Xeon).", "HSE06 single point, 4 runs (158 atoms): 378 to 540 s each on 16 vCPUs (AMD EPYC)."]}